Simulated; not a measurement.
{"formula": "LaY9In2", "space_group": "P4/mmm", "property": "magnetic ordering temperature, exchange couplings and magnons", "method": {"name": "r²SCAN linear response, with a classical Monte Carlo", "program": "The DFT code and UppASD 6.0.2"}, "notes": ["The spins are turned slightly, with all the electrons free to relax, and the energy is mapped on E = −Σ J e·e over pairs of unit vectors, so a positive J favours parallel spins.", "The response is on a k-mesh of 288 points, with 132 empty bands and a smearing of 0.1 eV.", "The Curie–Weiss temperature is much rougher than an ordering temperature, and can have the wrong sign where couplings compete.", "A coupling's neighbours are the number of such pairs that an atom of its first site has, on average.", "An element's sites are numbered as they come in the structure.", "The remaining notes are on the crystal's structure and ground state.", "r²SCAN can give a metal moments that are too large, or that the real one lacks, and can choose the wrong order."], "caution": "Some of these results are doubtful; see the notes after them.", "structure": {"cell": {"a": 4.989, "c": 14.892}, "sites": [["La", "1a", 0, 0, 0], ["Y", "1c", 0.5, 0.5, 0], ["Y", "2e", 0, 0.5, 0.5], ["Y", "2h", 0.5, 0.5, 0.3422], ["Y", "4i", 0, 0.5, 0.1769], ["In", "2g", 0, 0, 0.3388]], "relaxed_in": "r²SCAN", "starting_structure": "a calculated one from the Alexandria database"}, "values": {"neel_temperature_K": 271, "mean_field_temperature_K": 524, "curie_weiss_temperature_K": 300, "model_keeps_the_order": true, "magnon_bandwidth_meV": 822, "mean_spins_with_what_they_induce_μB": {"Y3": 1.29, "Y4": 0.72}, "chief_couplings": [{"pair": "Y3–Y4", "distance_Å": 3.5, "neighbours": 4, "spins": "parallel", "J_meV": 16.0}, {"pair": "Y3–Y4", "distance_Å": 9.08, "neighbours": 8, "spins": "opposed", "J_meV": 0.6}, {"pair": "Y4–Y4", "distance_Å": 3.53, "neighbours": 4, "spins": "parallel", "J_meV": 25.0}, {"pair": "Y4–Y4", "distance_Å": 4.99, "neighbours": 2, "spins": "parallel", "J_meV": -12.4}, {"pair": "Y4–Y4", "distance_Å": 4.99, "neighbours": 2, "spins": "parallel", "J_meV": 1.8}, {"pair": "Y4–Y4", "distance_Å": 6.34, "neighbours": 4, "spins": "opposed", "J_meV": -11.9}, {"pair": "Y4–Y4", "distance_Å": 7.26, "neighbours": 2, "spins": "opposed", "J_meV": -17.9}, {"pair": "Y4–Y4", "distance_Å": 7.26, "neighbours": 2, "spins": "opposed", "J_meV": 4.0}, {"pair": "Y3–Y3", "distance_Å": 4.7, "neighbours": 1, "spins": "opposed", "J_meV": -7.7}, {"pair": "Y3–Y3", "distance_Å": 4.99, "neighbours": 4, "spins": "parallel", "J_meV": 12.7}]}, "ground_state": {"method": "r²SCAN", "program": "dft", "energy_above_hull_meV_per_atom": 70, "magnetic_order": "antiferromagnetic", "kind_of_order_is_decided_in_this_method": false}, "notes_on_the_results": {"notes": ["With all its spins parallel, the crystal lies 14 meV per spin above this order in r²SCAN, which is far less than in the model. So its spins don't follow the model, and none of these values can be relied on.", "In this calculation it is a metal.", "All of one atom's couplings add up to: Y3 +109, Y4 +140 meV. In such a sum each counts as positive where it favours this order. The model fades them out between 7 and 14 Å, and each sum is of the faded ones, though the chief couplings are given whole. Couplings that aren't listed change these sums markedly. In the model, parallel spins lie 30 meV per spin above this order, with the structure held.", "In the model this order is stable against every small turn, so no spiral, canting or other order lies lower.", "Pairs with the small moments of Y4 carry 90% of the couplings. Such moments change their size as they turn, which the model leaves out, so the temperatures are rough. Couplings that oppose this order cancel 40% of those that favour it. The Monte Carlo's figure is sensitive to errors in that share.", "The magnons are from linear spin-wave theory without anisotropy, and long waves travel at 28 km/s in the fastest direction and 12 in the slowest. But the long waves depend too much on distant couplings for that to be given as a value. The higher magnons would be broadened by the electrons' spin flips.", "The remaining notes are on the crystal's structure and ground state.", "The magnetic order is undecided, since the lowest states are too close to rank with confidence.", "Against the structure on which the magnetic orders were first compared, the lowest one's relaxation strains the crystal by up to 2.1% and shifts atoms by up to 0.05 Å."]}, "run_times": {"this_property": ["r²SCAN single point (12 atoms, 50 k-points, spin-polarised, light settings): 30 s on 4 vCPUs (AMD EPYC).", "r²SCAN single point with exchange couplings (12 atoms, 288 k-points, spin-polarised): 46 min on 16 vCPUs (AMD EPYC).", "UppASD, classical Heisenberg Monte Carlo temperature scan with the model's ground state and spin waves (6 spins and 534 couplings per cell, supercells of some thousands of spins): 83 s on 16 vCPUs (AMD EPYC).", "Together these used 13 vCPU-hours."]}}